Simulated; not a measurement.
{"formula": "ZnRh2O4", "space_group": "Fd-3m", "property": "spin–orbit splittings at the band edges", "method": {"name": "r²SCAN with spin–orbit coupling", "program": "dft", "known_error": "In our tests on 11 semiconductors with no atom heavier than tellurium, r²SCAN's split-off energies were typically 5% under the measured ones (in Carrier and Wei, arXiv:cond-mat/0403409), while its gaps are usually too narrow, and its spin splittings have had only one test against measurement (Sakano et al., arXiv:1205.3005)."}, "notes": ["The bands, and so the gap, were made self-consistent with spin–orbit coupling, with no atom moved.", "The crystal has an inversion, which with time reversal keeps every level twofold, so no band's spins are split.", "Coordinates of k are in the reciprocal axes of the conventional cell.", "The remaining notes are on the crystal's structure and ground state.", "The gap of an oxide of Zn, Cd, In or tetravalent Sn in r²SCAN is often half the real one."], "structure": {"origin_choice": 2, "cell": {"a": 8.52}, "sites": [["Zn", "8a", 0.125, 0.125, 0.125], ["Rh", "16d", 0.5, 0.5, 0.5], ["O", "32e", 0.2599, 0.2599, 0.2599]], "relaxed_in": "r²SCAN", "starting_structure": "a measured one from the Crystallography Open Database"}, "values": {"r²SCAN_gap_without_the_coupling_eV": 1.38, "r²SCAN_gap_with_the_coupling_eV": 1.39, "valence_top_at": "near k = (1, 0.02, 0)", "conduction_bottom_at": "near k = (0.93, 0, 0)", "valence_spin_splitting_meV": 0, "valence_spin_splitting_coefficient_α_eV_Å": 0, "conduction_spin_splitting_meV": 0, "conduction_spin_splitting_coefficient_α_eV_Å": 0}, "measured": ["Measured: band gap 2.2 eV (spinel, approximate value).", "Measured: optical gap 2.1 eV (absorption onset, p-type)."], "ground_state": {"method": "r²SCAN", "program": "dft", "energy_above_hull_meV_per_atom": 0, "magnetic_order": "none"}, "notes_on_the_results": {"notes": ["Without the coupling, neither edge is a threefold level that lies clear of the other bands, so no split-off energy is given."]}, "run_times": {"this_property": ["r²SCAN+SOC single point with band energies (14 atoms, 4×4×4 k-mesh, with a search for the band edges): 42 s on 16 vCPUs (Intel Xeon)."]}}